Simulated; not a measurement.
{"formula": "K3SbTe3", "space_group": "P2_13", "property": "refractive index and optical absorption", "method": {"name": "r²SCAN+rVV10 by independent particles, moved to HSE06's gap, without excitons, local fields, phonons or spin–orbit coupling", "program": "dft", "known_error": "In our tests on 54 crystals with direct gaps over 1.2 eV, it missed the refractive index measured below the gap by 3% on average, while Abbe numbers were about a quarter too high, and absorption near the edge was often only half the measured."}, "notes": ["If p, d or f levels of Sb and Te form a band edge, spin–orbit coupling mixes them, which can brighten a weak or forbidden transition, though not one that parity forbids.", "The onsets share the error of HSE06's gap. In our tests on 150 semiconductors to which it gave 1 to 4 eV, HSE06 missed the measured gap by 0.3 eV on average, and was up to about 1 eV too narrow in ionic ones.", "Coordinates of k are in the reciprocal axes of the conventional cell.", "The remaining notes are on the crystal's structure and ground state.", "The gap in r²SCAN+rVV10 is typically 20 to 30% too narrow, by our tests.", "With spin–orbit coupling a gap in r²SCAN+rVV10 is usually too narrow, so it needn't be nearer the real one than the gap without."], "caution": "Some of these results are doubtful; see the notes after them.", "structure": {"cell": {"a": 10.304}, "sites": [["K", "4a", 0.0765, 0.0765, 0.0765], ["K", "4a", 0.3177, 0.3177, 0.3177], ["K", "4a", 0.826, 0.826, 0.826], ["Sb", "4a", 0.5319, 0.5319, 0.5319], ["Te", "12b", -0.0001, 0.2257, 0.3863]], "relaxed_in": "r²SCAN+rVV10", "starting_structure": "a measured one from the Crystallography Open Database"}, "values": {"refractive_index_at_long_wavelengths": 2.33, "electronic_permittivity": 5.45, "refractive_index_at_589_nm": 2.68, "abbe_number": null, "onset_of_direct_absorption_at_1_per_μm_eV": 2.41, "onset_above_band_gap_eV": 0.01, "onset_of_direct_absorption_at_10_per_μm_eV": 2.48, "direct_absorption_at_589_nm_per_μm": 0, "efficiency_of_an_ideal_solar_cell_0.5_μm_thick_by_direct_absorption_percent": 14.3}, "ground_state": {"method": "r²SCAN+rVV10", "program": "dft", "energy_above_hull_meV_per_atom": 0, "magnetic_order": "none"}, "notes_on_the_results": {"notes": ["Every transition is moved up by 0.43 eV, which makes the least direct gap 2.41 eV, as in HSE06. That is also its band gap, to within 0.02 eV.", "The transition across r²SCAN+rVV10's least direct gap, at a point near k = (0.22, 0.22, 0.11), is weak: its Kane energy 2|p|²/m is 0.08 eV, as a mean over polarisations. The first transition at that point whose mean Kane energy is 1 eV or more lies 1.39 eV higher. But absorption is strong just above that gap, so the transition across the least direct gap doesn't describe the edge.", "Up to 9 eV, the mean ε₂, smoothed, has peaks of 5.6 at 3.3 eV and 9.6 at 5.9 eV.", "The index rises by 0.4232 from 656 to 486 nm, for an Abbe number of 4.0, which doesn't count, since the crystal absorbs at or near those wavelengths.", "Sunlight (AM1.5G) offers 7.5 mA/cm² above the band gap of 2.40 eV, of which a film 500 nm thick on a mirror, with no reflection at its front, absorbs 7.4. With only the radiative loss of a perfect absorber with that gap, a film's efficiency would be 14.3%.", "Spin–orbit coupling, which is left out, narrows the least direct gap by 0.22 eV, and may move the onsets by as much.", "The remaining notes are on the crystal's structure and ground state.", "The ground state's band edges weren't searched for again with spin–orbit coupling, so its gap with that may be too wide."]}, "run_times": {"this_property": ["HSE06 single point with band energies (28 atoms, 2×2×2 k-mesh, bands at 2 k-points): 3.7 min on 32 vCPUs (Intel Xeon).", "r²SCAN+rVV10 single point with independent-particle optics, 2 runs (28 atoms, 3×3×3 k-mesh): 57 s (1 k-point for the optics, 60 empty bands) and 11 min (182 empty bands) on 16 vCPUs.", "Together these used 5.1 vCPU-hours."]}}